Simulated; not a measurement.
{"formula": "EuTaO4", "space_group": "P2/c", "property": "dielectric response", "method": {"name": "r²SCAN finite displacements for the vibrations and the Born charges, by forces and Berry phases, and HSE06 perturbation theory for the electronic permittivity, at 0 K, in its magnetic order", "program": "dft", "known_error": "In our tests of this method on magnetic insulators in which HSE06 gave a value, most of them with a U, the electronic permittivity was typically 5% from the measured one (12 crystals, whose mean errors reached 10%), and the static one typically 7% (15, many measured at room temperature, whose mean errors reached 21%)."}, "notes": ["Perturbation theory here doesn't take r²SCAN with spin, so the electronic permittivity is HSE06's, on the same structure. In our tests HSE06's electronic permittivity was 5% below the measured one in MnO, but 20 and 51% above it in two compounds of Eu.", "The indices and the reflectance, at normal incidence, hold well below the gap and above the vibrations, and the polarisability is by Clausius and Mossotti's relation. A single permittivity is a mean over directions, and the single index and the reflectance follow from the mean electronic permittivity. The principal indices are listed lowest first, and the birefringence is their spread.", "Tensors have x along a and y in the plane of a and b, and a Born tensor is that of the atom at its site's listed position, with a row for each direction of the field. An element's sites are numbered in the structure's order.", "The listed frequencies are harmonic, at Γ and transverse, with each degenerate set given once. Stability away from Γ wasn't calculated.", "The values leave out spin–orbit coupling.", "The remaining notes are on the crystal's structure and ground state.", "r²SCAN puts Eu's filled 4f levels too high, which narrows the gap of a compound of divalent Eu or closes it, and its volume can be 5% too small. It also binds trivalent Eu too weakly, by about 0.6 eV for each Eu atom beyond its usual error, in our test against measurement.", "Beside the open 4f shell of trivalent Ce, Eu or Yb, the gap in r²SCAN usually opens at the 4f levels, and was 4 to 8 times too narrow in our tests on five oxides.", "With spin–orbit coupling a gap in r²SCAN is usually too narrow, so it needn't be nearer the real one than the gap without.", "r²SCAN can choose the wrong magnetic order, or give one to a crystal that really has none."], "caution": "Some of these results are doubtful; see the notes after them.", "structure": {"cell": {"a": 5.193, "b": 5.51, "c": 5.362, "beta": 96.54}, "sites": [["Eu", "2e", 0, 0.2358, 0.25], ["Ta", "2f", 0.5, 0.6925, 0.25], ["O", "4g", 0.2563, 0.0855, 0.6035], ["O", "4g", 0.2722, 0.4391, 0.9913]], "relaxed_in": "r²SCAN", "starting_structure": "a calculated one from the Materials Project"}, "values": {"static_permittivity": 16.1, "electronic_permittivity": 4.24, "ionic_permittivity": 11.9, "refractive_index": 2.06, "principal_refractive_indices": [2.018, 2.037, 2.124], "birefringence": 0.107, "reflectance_below_the_gap": 0.12, "electronic_polarisability_Å3_per_formula_unit": 9.45, "static_permittivity_tensor": [[19.4, 0, 3.6], [0, 14.0, 0], [3.6, 0, 14.9]], "electronic_permittivity_tensor": [[4.41, 0, 0.19], [0, 4.15, 0], [0.19, 0, 4.18]], "born_charges_e": [{"site": "Eu", "mean": 4.26, "tensor": [[4.51, 0, 0.19], [0, 4.0, 0], [0.16, 0, 4.26]]}, {"site": "Ta", "mean": 5.89, "tensor": [[6.38, 0, 0.55], [0, 5.72, 0], [0.74, 0, 5.59]]}, {"site": "O1", "mean": -2.56, "tensor": [[-2.74, -1.26, -1.02], [-1.22, -2.68, -0.32], [-1.1, -0.45, -2.26]]}, {"site": "O2", "mean": -2.52, "tensor": [[-2.7, 0.15, 0.65], [0.09, -2.18, -0.56], [0.65, -0.5, -2.67]]}], "infrared_active_frequencies_cm-1": [141, 145, 172, 199, 260, 262, 294, 316, 373, 400, 505, 521, 583, 628, 786], "permittivity_that_each_adds": [0.57, 0.53, 1.65, 1.47, 0.9, 0.04, 2.27, 0.06, 1.23, 0.93, 0.93, 0.07, 0.39, 0.77, 0.05], "other_optical_frequencies_cm-1": [110, 113, 127, 148, 175, 182, 229, 264, 273, 334, 400, 404, 494, 495, 630, 642, 656, 795], "highest_polar_longitudinal_frequency_cm-1": 833}, "ground_state": {"method": "r²SCAN", "program": "dft", "energy_above_hull_meV_per_atom": 0, "magnetic_order": "antiferromagnetic", "kind_of_order_is_decided_in_this_method": false}, "notes_on_the_results": {"notes": ["Of the 11.9 that the ions add to the mean permittivity, 2.27 comes from the vibration at 294 cm⁻¹ (kinetic energy 83% O and 15% Ta), 1.65 from that at 172 cm⁻¹ (41% O, 38% Eu and 21% Ta) and 1.47 from that at 199 cm⁻¹ (89% O). The lowest vibration that adds 0.1 or more is at 141 cm⁻¹ (59% Eu and 36% Ta), and adds 0.57. The polar vibrations' mean frequency, weighted by what each adds and taken over inverse squares, is 238 cm⁻¹.", "The lowest optical vibration's kinetic energy is 55% Ta and 42% Eu, and the highest one's 97% O.", "Where the gap without exact exchange is narrow or closed, as it is here, HSE06's electronic permittivity can be far off.", "The structure's symmetry forbids piezoelectricity.", "For comparison, the crystal was relaxed again and calculated wholly in PBEsol, with a U of 8.8 eV on Eu. Its volume there is 1.1% smaller. Its gap on the k-mesh is then 2.90 eV. That gives a mean electronic permittivity of 4.80 and a static one of 16.2, with the lowest vibration at 108 cm⁻¹. That relaxation, and any run in PBEsol with phonons or Berry phases, count in this record's times, but not in its values.", "The remaining notes are on the crystal's structure and ground state.", "Its Eu has a moment of about 6 μB, which marks it as trivalent, or nearly so. The real trivalent ion has no moment in its ground state, since its orbital moment, which is left out here, cancels its spin. r²SCAN also puts its one empty majority-spin 4f level at or just above the Fermi level, which closes any real gap or makes it far too narrow.", "The magnetic order is undecided, since the lowest states are too close to rank with confidence.", "The gap depends on the order: in r²SCAN and on the same k-points, another state, with a net moment of 6.0 μB per formula unit, has a gap that is 0.19 eV narrower."]}, "run_times": {"this_property": ["r²SCAN finite-difference Γ-point phonons with their ground state (12 atoms, 144 k-points, spin-polarised): 4.6 min on 16 vCPUs (AMD EPYC).", "r²SCAN single point with Berry-phase polarisation, 19 runs (12 atoms, 7×7×7 k-mesh, spin-polarised): 15 to 30 s each on 16 vCPUs (AMD EPYC), summing to 7.8 min.", "HSE06 single point (12 atoms, 54 k-points, spin-polarised): 37 s on 16 vCPUs (AMD EPYC).", "HSE06 DFPT permittivity and Born charges with their ground state (12 atoms, 54 k-points, further k-points of its own for the field's response, spin-polarised): 6.5 min on 32 vCPUs (Intel Xeon).", "PBEsol+U single point, 5 runs (12 atoms, spin-polarised): from 13 s (36 k-points, light settings) to 60 s (280 k-points) on 4 vCPUs (AMD EPYC), summing to 2.1 min.", "PBEsol+U search for the lowest filling of the orbitals, 2 runs (12 atoms, 3×3×3 k-mesh, spin-polarised, light settings): 12 to 64 s each on 4 vCPUs (AMD EPYC).", "PBEsol+U relaxation (12 atoms, 60 k-points, spin-polarised, 6 steps): 40 s on 4 vCPUs (AMD EPYC).", "PBEsol+U single point with band energies, 2 runs (12 atoms, 280 k-points, spin-polarised): 19 s (bands at 19 k-points) and 27 s (bands at 147 k-points) on 16 vCPUs (AMD EPYC).", "PBEsol+U DFPT Γ-point phonons, permittivity and Born charges with their ground state (12 atoms, 96 k-points, 384-point k-mesh for the field's response in a reduced basis, 1,280-point k-mesh for the sum of the electric susceptibility, spin-polarised): 8.3 min on 16 vCPUs (AMD EPYC).", "Together these used 9.6 vCPU-hours."]}}